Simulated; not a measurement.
{"formula": "Ti6CoGa2", "space_group": "P-62m", "property": "electric field gradients and quadrupole couplings", "method": {"name": "r²SCAN", "program": "dft", "known_error": "In our tests on 74 crystals, none a known magnet or with a U, 83 quadrupole couplings lay typically 10% from the measured ones, but small ones can be far off, and in four salts with nearly degenerate d orbitals Fe's Mössbauer splittings were mostly 1.6 to 3 times too large."}, "notes": ["The gradients are for atoms at rest. Vzz is the tensor's principal value of largest size. A coupling is the size of eQVzz/h, for the isotope's tabulated quadrupole moment Q (Stone, IAEA, INDC(NDS)-0833, 2021). A site's number counts its element's sites in the structure's order.", "The remaining notes are on the crystal's structure and ground state.", "r²SCAN puts the magnetic metals Cr, Fe and Co too low in energy beside many of their compounds, so one that has been made can seem unstable, most of all where that element is among its competing phases.", "r²SCAN can give a metal moments that are too large, or that the real one lacks, and can choose the wrong order."], "caution": "Some of these results are doubtful; see the notes after them.", "values": {"sites": {"Ti1": {"Vzz_1e21_V_per_m2": -4.12, "asymmetry": 0.83, "isotope": "49Ti", "quadrupole_coupling_size_MHz": 24.6, "highest_NQR_line_MHz": 4.89}, "Ti2": {"Vzz_1e21_V_per_m2": 0.69, "asymmetry": 0.0, "isotope": "49Ti", "quadrupole_coupling_size_MHz": 4.13, "highest_NQR_line_MHz": 0.884}, "Co": {"Vzz_1e21_V_per_m2": 10.3, "asymmetry": 0.0, "isotope": "59Co", "quadrupole_coupling_size_MHz": 105, "highest_NQR_line_MHz": 22.4}, "Ga": {"Vzz_1e21_V_per_m2": 9.8, "asymmetry": 0.02, "Vzz_axis": "along c", "isotope": "69Ga", "quadrupole_coupling_size_MHz": 40.5, "highest_NQR_line_MHz": 20.3}}}, "structure": {"cell": {"a": 7.31, "c": 3.086}, "sites": [["Ti", "3f", 0.3964, 0, 0], ["Ti", "3g", 0.7488, 0, 0.5], ["Co", "1a", 0, 0, 0], ["Ga", "2d", "1/3", "2/3", 0.5]], "relaxed_in": "r²SCAN", "starting_structure": "a calculated one from the Alexandria database"}, "ground_state": {"method": "r²SCAN", "program": "dft", "energy_above_hull_meV_per_atom": 22, "magnetic_order": "antiferromagnetic"}, "notes_on_the_results": {"notes": ["By Löwdin's projections, Ga's p orbital along the axis of Vzz holds 0.77 electrons, and the two across it 1.03 each on average. These counts move charge from anions to cations, so they compare only between sites with like neighbours, and to about 0.03 electron. In our tests such counts followed large changes of a gradient, but not always those of about 10%.", "At Ti1, Ti2 and Co, a coarser mesh of k-points may change the gradient by up to a quarter, or by 0.04 × 10²¹ V/m² where it is small.", "The gradients are those of the magnetic state, whose order, uneven filling of the orbitals or slight distortion can give a site a gradient or an asymmetry that the structure's symmetry forbids. Where it makes a site's atoms differ, the largest is given. Vzz runs from −4.12 to −3.95 at Ti1 and from +0.58 to +0.69 at Ti2. An NQR line leaves out the hyperfine field of that order, which would split it.", "Where the asymmetry is near 1, Vzz's sign and axis say little."]}, "run_times": {"this_property": ["r²SCAN single point with electric field gradients, 2 runs (18 atoms, spin-polarised): 1.8 min (320 k-points) and 3.1 min (768 k-points) on 16 vCPUs (AMD EPYC).", "r²SCAN single point (18 atoms, 320 k-points, spin-polarised): 2.2 min on 16 vCPUs (AMD EPYC).", "Together these used 1.9 vCPU-hours."]}}